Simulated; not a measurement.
{"formula": "Ti5Sn2As2", "space_group": "Cmce", "property": "plasma frequency and Fermi velocity", "method": {"name": "r²SCAN", "program": "The DFT code and BoltzTraP2 26.3.1", "known_error": "In our tests on 28 metals, its plasma frequencies missed the measured ones by 13% in the median and were mostly too high, most of all in the magnets Fe and FeSn, at 1.7 and 2.6 times the measured."}, "notes": ["BoltzTraP2 interpolated the bands from 290 irreducible k-points. The sums over the Fermi surface are at 300 K, without spin–orbit coupling. The plasma frequency is Drude's, unscreened. All electrons are taken to have one mean free path λ, which isn't calculated. Correlations that make electrons heavier are left out.", "The remaining notes are on the crystal's structure and ground state.", "r²SCAN puts grey tin, the reference for Sn, about 0.1 eV per atom too far below white tin, the metal (against the real difference in Mehl et al., arXiv:2010.07168). So a metal's formation energy can be about 0.1 eV too high for each Sn atom, as our fit to measured intermetallics also finds, with a wide scatter. That changes its energy above the hull only where elemental Sn is a competing phase."], "values": {"plasma_frequency_eV": 1.7, "rms_fermi_velocity_1e5_m_per_s": 2.3, "resistivity_times_mean_free_path_1e-16_ohm_m2": 42.9, "lowest_plasma_frequency_eV": 1.61, "highest_plasma_frequency_eV": 1.76, "resistivity_times_mean_free_path_along_best_axis_1e-16_ohm_m2": 37.8, "resistivity_times_mean_free_path_along_worst_axis_1e-16_ohm_m2": 51.9}, "structure": {"cell": {"a": 13.438, "b": 7.033, "c": 6.916}, "sites": [["Ti", "4a", 0, 0, 0], ["Ti", "16g", 0.1189, 0.1533, 0.3394], ["Sn", "8d", 0.2101, 0, 0], ["As", "8f", 0, 0.1422, 0.6405]], "relaxed_in": "r²SCAN", "starting_structure": "a calculated one from the Alexandria database"}, "ground_state": {"method": "r²SCAN", "program": "dft", "energy_above_hull_meV_per_atom": 80, "magnetic_order": "none"}, "notes_on_the_results": {"notes": ["The plasma frequency is 1.76 eV along a, 1.71 along b and 1.61 along c, with a root mean square of 1.70. On their own k-mesh, these sums have 0.38 states per eV and atom at the Fermi level.", "The resistivity times λ is 37.8 × 10⁻¹⁶ Ω m² along a, 41.3 along b and 51.9 along c, with a harmonic mean of 42.9."]}, "run_times": {"this_property": ["r²SCAN single point with band energies, 5 runs (18 atoms, 128 k-points): from 23 s (bands at 58 k-points) to 3.2 min (bands at 320 k-points) on 16 vCPUs (Intel Xeon), summing to 6.7 min.", "BoltzTraP2, band interpolation and Boltzmann transport, 3 runs (18 atoms, 11 bands): from 3 s (58 irreducible k-points) to 5 s (290 irreducible k-points) on 4 vCPUs (AMD EPYC), summing to 12 s.", "Together these used 1.8 vCPU-hours."]}}